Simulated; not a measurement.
{"film": "amorphous In–Ga–Zn oxide (In:Ga:Zn = 2:1:1)", "defect": "an oxygen vacancy", "method": "Plane-wave PAW DFT in VASP 6.6.1, with the potentials In_d, Ga_d_GW, Zn, O and H, at 450 eV, in a periodic amorphous cell of about 72 metal atoms, made self-consistent at the one k-point (¼, ¼, ¼). Each run begins with a rough one in PBEsol, which in a charged cell gives a BRMIX warning, as it starts from neutral atoms. Every run is a single point at a structure that r²SCAN relaxed in our DFT code, in a cell that a learned potential had quenched. A defect's structure is a minimum from a search about one site. It needn't be the lowest there, nor its charge the stable one. The cell has one defect for about 100 O, and a uniform background cancels any charge. Its O are matched to the perfect film's by the least movement, which also names any vacant site, and a distance from the defect is from the nearest of that site and its H. r²SCAN and LAK are meta-GGAs, and HSE06 is a screened hybrid. A shift is a core electron's binding energy, as XPS sees it, less its element's mean in the perfect cell. An initial-state shift has no hole, and is that of the depth of r²SCAN's 1s level, for the metals too. A shift with the hole comes from the cost in total energy of taking an electron from one atom's O 1s, In 3d, Ga 2p or Zn 2p shell and out of the cell, while the valence electrons relax, without spin, and the atoms and the other core electrons are held. That cost less the 1s level's depth is set against its mean over eight O, or two atoms of that metal, drawn at random from the perfect cell, and the difference is added to the initial-state shift. A defect's cell is aligned with the perfect one on the levels of the half of the atoms that lie furthest from the defect. The atoms described are any hydroxyl's O, the nearest metal to any H on metal and, where electrons are trapped, the nearby metal or pair of metals whose spheres gain most s electrons in r²SCAN. Beside an H, those must also match the metals that hold the electrons in our DFT code. If that leaves no O or no metal, the most changed one is added, which is that within 4 Å whose 1s level the defect moves most, up or down. In, Ga and Zn count as bonded to O within 2.65, 2.35 and 2.5 Å, and to H within 2.45, 2.2 and 2.25, and H to O within 1.3.", "film's_making": "The film is modelled by 8 cubic, periodic and stoichiometric cells of 171 atoms, with no surface and no hydrogen of their own. A learned potential cooled each from a melt, at 10 K/ps from 1,900 to 700 K, at no pressure. r²SCAN relaxed the cells to zero pressure, though a cube keeps a shear stress of about 1 GPa, and aged them: it put a vacancy (neutral, and +2) or a proton at each O, or a hydride beside each metal atom, relaxed, undid that and relaxed again, and kept any form that was over 0.04 eV lower with no O–O or metal–metal bond. A wider search can still find lower ones. A sputtered or ALD film isn't made so, and its structure may differ.", "known_errors": "An initial-state shift can have the wrong sign beside a defect: in our first 450 or so defects, r²SCAN's hole added 0.4 to 1.0 eV at a hydroxyl, and took 0.3 to 1.0 eV from a metal with trapped electrons, 0.2 ± 0.1 from a hydride's metal and 0.1 ± 0.2 from an O beside a vacancy. Beside a charged defect that was alone, with no free carriers, the shifts would be roughly 0.2 eV higher for each positive charge and lower for each negative one, which can be 100% of them, and that isn't added. The few drawn atoms leave the zero of the shifts with a hole unsure by about 0.04 eV, or 8% of a shift of 0.5 eV. In five defects' cells, a cutoff of 600 eV or four k-points moved r²SCAN's shifts by at most 0.01 eV, or 2% of their mean size. Between gases, such shifts were within about 5% of those of PySCF with all electrons, though each metal had only two or three gases. No larger cell was tried, and no second code has repeated a film.", "lab_check": "Against hydroxyls' measured O 1s shifts in eight crystalline hydroxides and oxyhydroxides, r²SCAN's were 14% (0.16 eV) off on average, mostly too small, which passes our bar of 25%. LAK's and HSE06's were 12% off. In amorphous InGaZnO₄, ZnGa₂O₄ and ZnAl₂O₄, seven separations of O 1s from a metal's line, less the same in that metal's own oxide, were 92% (0.23 eV) off in r²SCAN, which misses that bar, though the sources themselves scatter by 0.1 to 0.3 eV. The shifts of metal–metal bonds in GaSe and InSe had the right sign and were 33% too small, but are too few for a test. No shift at a vacancy or a hydride was checked.", "series": "XPS shifts: oxygen vacancies in amorphous In–Ga–Zn oxide (In:Ga:Zn = 2:1:1)", "cell": {"name": "cell 3, site 80", "atoms_with_no_defect": "In36 Ga18 Zn18 O99", "side_Å": 13.0, "film's_density_g/cm³": 6.1}, "charge": "0", "metals_about_the_vacant_site_in_the_perfect_film": "In2Ga", "atoms_within_4_Å_of_the_defect_or_described_below,_by_their_numbers_in_this_cell,_xyz_in_Å": "the vacant site: 0.00 0.00 0.00; In 24: 0.05 0.19 1.61; In 35: -0.86 -0.91 -1.23; O 94: 0.09 1.25 -2.31; In 6: 1.27 2.24 -0.78; O 90: 2.57 0.60 -0.66; Ga 52: 2.41 -1.17 -0.94; O 99: 0.87 2.43 1.33; O 133: 1.17 -1.50 -2.24; O 105: -0.74 -1.80 2.32; O 123: -0.64 -3.06 0.00; O 77: -2.52 0.51 -1.97; O 100: 1.88 -0.19 2.74; O 113: 2.38 -2.30 0.45; Ga 48: -1.57 2.04 -2.21; O 103: -1.08 3.21 -0.82; O 157: -1.00 1.24 3.11; In 22: 0.80 -3.16 1.65; O 158: -1.38 -2.27 -2.73; O 166: -3.22 1.65 1.31", "atoms": [{"line": "O 1s of atom 94", "is": "the most changed O within 4 Å", "neighbours_(and_how_many_O_each_metal_has)": "Ga at 1.84 Å (4 O), Zn at 1.92 Å (4 O), In at 2.17 Å (6 O), In at 2.59 Å (5 O)", "from_the_defect_Å": 2.63, "in_the_perfect_film": "Ga at 1.80 Å (4 O), Zn at 1.88 Å (4 O), In at 2.17 Å (6 O)", "moved_from_there_Å": 0.21, "initial-state_shift_in_r²SCAN_eV": 0.39, "of_which_the_change_from_the_perfect_film_eV": 0.61, "shift_with_the_hole_eV": {"r²SCAN": 0.47, "LAK": 0.44, "HSE06": 0.46}}, {"line": "In 3d of atom 35", "is": "a metal with a share of the trapped electrons", "neighbours": "O at 2.09, 2.31, 2.34, 2.48 and 2.59 Å; nearest metal In at 3.18 Å", "from_the_defect_Å": 1.75, "in_the_perfect_film": "O at 2.06, 2.14, 2.15, 2.26, 2.36 and 2.61 Å; nearest metal Ga at 3.06 Å", "moved_from_there_Å": 0.56, "s_electrons_gained_in_r²SCAN": 0.12, "initial-state_shift_in_r²SCAN_eV": 0.58, "of_which_the_change_from_the_perfect_film_eV": 0.09, "shift_with_the_hole_eV": {"r²SCAN": 0.0, "LAK": -0.01, "HSE06": -0.07}}, {"line": "In 3d of atom 24", "is": "a metal with a share of the trapped electrons", "neighbours": "O at 2.11, 2.18, 2.26 and 2.40 Å; nearest metal In at 3.18 Å", "from_the_defect_Å": 1.63, "in_the_perfect_film": "O at 2.07, 2.09, 2.12, 2.12 and 2.26 Å; nearest metal Ga at 3.18 Å", "moved_from_there_Å": 0.57, "s_electrons_gained_in_r²SCAN": 0.09, "initial-state_shift_in_r²SCAN_eV": 0.34, "of_which_the_change_from_the_perfect_film_eV": 0.48, "shift_with_the_hole_eV": {"r²SCAN": -0.21, "LAK": -0.26, "HSE06": -0.27}}], "other_atoms_within_4_Å": {"columns": "the atom (and its neighbours), its distance from the defect in Å, its initial-state shift in r²SCAN, and the change in that from the perfect film, in eV", "rows": ["In 6 (6 O) 2.69 0.27 0.06", "O 90 (InGa2) 2.72 -0.20 0.18", "Ga 52 (4 O) 2.84 0.16 0.46", "O 99 (In4) 2.90 0.16 -0.13", "O 133 (In3Ga) 2.94 0.19 0.37", "O 105 (In4, was In3) 3.02 -0.01 0.48", "O 123 (In4) 3.12 0.05 -0.36", "O 77 (In2Ga) 3.24 0.13 -0.31", "O 100 (InGaZn) 3.33 -0.13 -0.02", "O 113 (In2Ga) 3.34 0.01 0.28", "Ga 48 (4 O) 3.39 0.19 0.06", "O 103 (In2Ga2) 3.49 0.68 -0.07", "O 157 (In3) 3.49 -0.38 -0.28", "In 22 (6 O) 3.65 -0.18 -0.01", "O 158 (In2Ga) 3.81 -0.45 -0.13", "O 166 (In3) 3.85 -0.74 -0.14"]}, "initial-state_shifts_in_r²SCAN_of_the_cell's_98_O": {"mean_change_from_the_perfect_film_of_the_13_within_4_Å_eV": 0.04, "greatest_eV": {"here": 0.99, "at_the_same_sites_in_the_perfect_film": 0.96}, "number_over_+0.8_eV": {"here": 2, "at_the_same_sites_in_the_perfect_film": 1}}, "mean_seconds_for_one_hole_on_16_vCPUs,_with_the_last_two_starting_from_r²SCAN's_orbitals": {"the start in PBEsol": 224, "r²SCAN": 417, "LAK": 558, "HSE06": 2222}, "run_times": ["r²SCAN ground state, with core levels and field gradients, in VASP, 2 runs (170 to 171 atoms): 623 to 674 s each on 16 vCPUs (AMD EPYC, Intel Xeon).", "single points with a core hole in r²SCAN, then LAK, then HSE06, in VASP, 3 runs (170 atoms): 2,689 to 4,132 s each on 16 vCPUs (AMD EPYC, Intel Xeon).", "LAK ground state, with core levels and field gradients, in VASP (170 atoms): 811 s on 16 vCPUs (Intel Xeon).", "HSE06 ground state, with core levels and field gradients, in VASP (170 atoms): 2,510 s on 16 vCPUs (Intel Xeon)."]}